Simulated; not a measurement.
{"formula": "Ba2BS6", "space_group": "P2_1/c", "property": "surface energy and band edges", "of": {"face": "(0 0 1)", "termination": "Ba, with S at 0.16 Å and S at 0.46 Å beneath it as cut"}, "method": {"name": "r²SCAN+rVV10 on a slab, with HSE06 for the band edges that are marked so", "program": "dft", "known_error": "In our tests on ten faces, ionisation energies were on average 0.4 eV off in HSE06 and 0.8 in r²SCAN, and up to 1.1 and 1.7 too low (MgO), and seven faces' affinities 0.3 and 0.4 eV off on average, and up to 0.9 and 1.2; the surface energy is untested."}, "notes": ["The band edges are the crystal's own, and leave out the face's states in the gap.", "The cut breaks 15.1 Ba–S (3.11 to 3.62 Å) bonds per nm², for the two new faces together.", "The slab is bare and stoichiometric. A learned potential (PET-OMat) chose its cut and starting positions, from which r²SCAN+rVV10 relaxed it, with its middle held. A reconstruction may have been missed.", "The remaining notes are on the crystal's structure and ground state.", "The gap in r²SCAN+rVV10 is typically 20 to 30% too narrow, by our tests."], "structure": {"cell": {"a": 9.151, "b": 13.025, "c": 16.758, "beta": 115.18}, "sites": [["Ba", "4e", 0.0018, 0.2134, 0.2229], ["Ba", "4e", 0.1779, 0.0285, 0.6255], ["Ba", "4e", 0.3285, 0.5272, 0.6587], ["Ba", "4e", 0.4644, 0.2504, 0.5105], ["B", "4e", 0.2151, 0.0163, 0.4182], ["B", "4e", 0.4016, 0.2489, 0.7422], ["S", "4e", 0.0405, 0.5576, 0.7135], ["S", "4e", 0.0971, 0.0991, 0.9157], ["S", "4e", 0.1064, 0.1303, 0.4251], ["S", "4e", 0.1913, 0.6102, 0.9521], ["S", "4e", 0.2159, 0.64, 0.4791], ["S", "4e", 0.2564, 0.2172, 0.1326], ["S", "4e", 0.2929, 0.0023, 0.9592], ["S", "4e", 0.344, 0.62, 0.2975], ["S", "4e", 0.3499, 0.1621, 0.8101], ["S", "4e", 0.359, 0.0553, 0.3741], ["S", "4e", 0.3875, 0.7085, 0.2057], ["S", "4e", 0.4793, 0.5718, 0.8591]], "relaxed_in": "r²SCAN+rVV10", "starting_structure": "a measured one from the Crystallography Open Database", "slab": {"atoms": 144, "thickness_A": 30.3, "surface_cell": {"a": 9.15, "b": 13.03, "gamma": 90.0}}}, "values": {"surface_energy_J_per_m2": 0.45, "ionisation_energy_eV": 4.97, "electron_affinity_eV": 2.51, "ionisation_energy_hse06_eV": 5.37, "electron_affinity_hse06_eV": 2.13, "gap_at_face_eV": 2.22, "filled_surface_states_above_valence_top_eV": 0.24, "tensile_surface_stress_averaged_over_directions_N_per_m": 0.0, "outer_atoms_move_out_from_slab_middle_A": {"Ba": -0.44}}, "ground_state": {"method": "r²SCAN+rVV10", "program": "dft", "energy_above_hull_meV_per_atom": 6, "magnetic_order": "none"}, "run_times": {"this_property": ["The learned potential PET-OMat, first guess at the structure, which DFT may not use (72 atoms): 16 s on 4 vCPUs (AMD EPYC).", "The learned potential PET-OMat, screening and relaxations of candidate slabs, 6 runs: from 10 s (at most 128 atoms) to 16 min (at most 200 atoms, 10 faces) on 16 vCPUs (AMD EPYC), summing to 34 min.", "r²SCAN+rVV10 relaxation in a fixed cell, 5 runs (cell with vacuum): from 61 s (72 atoms, 4 k-points, 8 steps) to 7.3 min (144 atoms, 2 k-points, 30 steps) on 16 vCPUs (AMD EPYC), summing to 16 min.", "r²SCAN+rVV10 single point, 12 runs: from 15 s (72 atoms, 9 k-points) to 3.8 min (216 atoms, 3 k-points, cell with vacuum) on 16 vCPUs (AMD EPYC), summing to 18 min.", "r²SCAN+rVV10 single point, 2 runs (216 atoms, 18 k-points, cell with vacuum): 8.9 to 10 min each on 32 vCPUs (AMD EPYC).", "r²SCAN+rVV10 single point with band energies, 4 runs: from 16 s (72 atoms, 4 k-points, bands at 1 k-point) to 7.2 min (216 atoms, 3 k-points, bands at 10 k-points, cell with vacuum) on 16 vCPUs (AMD EPYC), summing to 12 min.", "HSE06 single point with band energies (72 atoms, 4 k-points, bands at 2 k-points): 76 s on 32 vCPUs (AMD EPYC).", "HSE06 single point (72 atoms, 2 k-points, cell with vacuum): 74 s on 16 vCPUs (AMD EPYC).", "Together these used 33 vCPU-hours.", "These runs were for 5 cuts of its faces together."]}}